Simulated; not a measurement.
{"formula": "Tl2Sr3O6", "space_group": "Pbam", "property": "orbital make-up of the electronic states", "method": {"name": "r²SCAN, with Löwdin's projections of the states", "program": "our DFT code", "known_error": "In our tests on 61 crystals, our DFT code and VASP agreed within 0.05 eV on a centre and 1 point on a share nine times in ten, but another choice of orbitals often changes a share by 10 to 60% of itself, and typically moves a centre by 0.1 eV, or by 0.3 for an early metal's d and 0.7 for a metal's p."}, "notes": ["Our DFT code projects the states on free atoms' orbitals, made orthogonal by Löwdin's method, and our own script averages over energy, so counts and shares are approximate.", "A shell's centre is the mean energy of the middle 80% of its filled states, over all its element's atoms, and its marks are the means around their 10% and 90% points. Its count includes its share of the bonds, so a formally empty shell has one too.", "What a shell has below the lowest energy that is counted, as in the 2s bands of N, O and F, is left out, so its count can be short.", "Energies are from the valence-band top, and states are counted down to −12 eV, or −17 for Tl 6s. A shell may have gaps between its marks, so its centre is a mean and needn't be a level. Weight in a distant band can pull a mark far out, and the centre too.", "The shares of the highest filled and the lowest empty state are means over any states that are degenerate with them. Those within 0.3 eV can differ, since a flatter band nearby can outweigh that state.", "The rest of the states lies in shells that aren't named, such as most elements' outer s, or in no orbital, as between the atoms. At the lowest empty state it is so large that the named shells are a poor description. Most metals' empty p shells aren't projected on, so their neighbours' counts and shares take in part of that weight.", "The empty d shell of Sr is projected on for the shares, and not for the counts.", "The d shell of Sr is wide enough to take in part of the neighbours' states, so its weight in the filled states can be too high.", "These states are calculated without spin–orbit coupling, which would split Tl 6p.", "The remaining notes are on the crystal's structure and ground state.", "The gap in r²SCAN is typically 20 to 30% too narrow, by our tests."], "values": {"filled_shells": {"Tl 6s": {"electrons_per_atom": 0.9, "centre_eV": -5.02, "lower_mark_eV": -5.7, "upper_mark_eV": -3.9}, "Tl 6p": {"electrons_per_atom": 0.8, "centre_eV": -2.42, "lower_mark_eV": -4.2, "upper_mark_eV": -1.2}, "O 2p": {"electrons_per_atom": 5.1, "centre_eV": -1.48, "lower_mark_eV": -3.6, "upper_mark_eV": -0.5}}, "shares_within_0.3_eV_of_the_valence_band_top_percent": {"O 2p": 91, "Sr 4d": 2, "Tl 6p": 1, "the rest": 7}, "shares_within_0.3_eV_of_the_conduction_band_bottom_percent": {"O 2p": 39, "Tl 6s": 21, "Sr 4d": 3, "Tl 6p": 2, "the rest": 35}, "shares_of_the_highest_filled_state_percent": {"O 2p": 92, "Sr 4d": 1, "the rest": 7}, "shares_of_the_lowest_empty_state_percent": {"O 2p": 35, "Tl 6s": 21, "Sr 4d": 3, "Tl 6p": 1, "the rest": 40}}, "structure": {"cell": {"a": 11.902, "b": 16.974, "c": 3.487}, "sites": [["Tl", "4g", 0.0915, 0.1458, 0], ["Tl", "4g", 0.1321, 0.5417, 0], ["Sr", "4h", 0.0948, 0.3524, 0.5], ["Sr", "4h", 0.1335, 0.9574, 0.5], ["Sr", "4h", 0.1754, 0.7259, 0.5], ["O", "2a", 0, 0, 0], ["O", "2d", 0, 0.5, 0.5], ["O", "4g", 0.0628, 0.6533, 0], ["O", "4g", 0.1846, 0.2601, 0], ["O", "4g", 0.2122, 0.4337, 0], ["O", "4h", 0.0254, 0.8295, 0.5], ["O", "4h", 0.2123, 0.0957, 0.5]], "relaxed_in": "r²SCAN", "starting_structure": "a calculated one from the Materials Project"}, "ground_state": {"method": "r²SCAN", "program": "our DFT code", "energy_above_hull_meV_per_atom": 5, "magnetic_order": "none"}, "run_times": {"this_property": ["Our DFT code, r²SCAN single point with density of states, 2 runs (44 atoms, 63 k-points, 320-point k-mesh for the density of states): 2.1 to 2.6 min each on 16 vCPUs (AMD EPYC).", "Of these, the runs added for the analysis of the shells (methods run: r²SCAN) used 34 vCPU-minutes.", "Of these, the runs added for the analysis of the band edges (methods run: r²SCAN) used 41 vCPU-minutes.", "A calculation may also rest on runs that weren't added for it."]}}